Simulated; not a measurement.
{"material": "amorphous Si₆₈B₃₂ oxide", "family": "silicate glasses and oxynitrides", "design": {"base": "Si", "second": "B", "second_percent": 32, "third": null, "third_percent": 0, "fourth": null, "fourth_percent": 0, "nitrogen": 0}, "nominal_atomic_percent": {"B": 11.27, "O": 64.79, "Si": 23.94}, "method": "One cell of this glass, which learned potentials quenched from the melt and DFT then relaxed. One cell's values scatter about the glass's. Springs kept the hot anions from pairing. So fast a quench leaves more disorder than a real glass has, and the composition may really crystallise or unmix. VASP then calculated the cells in r²SCAN+rVV10 at one k-point, without spin. A learned potential proposes how the ions follow a strain or a field, and directions in which it slides are pinned. That can leave one cell's modulus a fifth too high. The moduli are Voigt's averages, an upper bound. Neighbours are counted within 1.32 times the cation's usual distance to its three nearest anions, and their means are over the cations. The mean bond length averages each kind of bond's median. The formation energy is from the elements' crystals and molecules, with no correction. The electrons' responses are plain r²SCAN's. The spectrum is of independent electrons on a finer mesh, with the empty bands raised by HSE06's shift. Tauc's line is fitted where α is 30,000 to 200,000 per cm, and no gap is given where it ends well below the cells' lowest transitions. The index is at 633 nm, from ε∞ in a finite field, with that spectrum's dispersion.", "check_against_measurements": {"summary": "Against measurements on dense films and bulk glasses of oxides and oxynitrides, this method's mean error, and its root-mean-square error in a change, were: density 1% low and 5% (45 cases); Young's modulus 18% low and 21% (29 cases); index 1% high and 3% (34 cases); dielectric constant κ 3% low and 37% (76 cases); Tauc gap 13% low and 23% (31 cases, and 1 with no value). Over amorphous materials of all sorts, they were 1% high and 2% for 50 bond lengths, and 1% high and 13% for 53 coordination numbers. No formation energy or thermal conductivity was compared.", "properties": {"density": {"bar": "met", "least_change_taken_as_resolved": "12%"}, "Young's modulus": {"bar": "missed, with an error in a change of 21% (23% among films), against a bar of 11% and 64% for predicting no change", "least_change_taken_as_resolved": "26%"}, "refractive index": {"bar": "missed, with an error in a change of 4.1% among films, against a bar of 3.5% and 19% for predicting no change", "least_change_taken_as_resolved": "7%"}, "dielectric constant κ": {"bar": "missed, with an error in a change of 37% (45% among films), against a bar of 15% and 90% for predicting no change", "least_change_taken_as_resolved": "57%"}, "Tauc gap": {"bar": "missed, with an error in a change of 23%, against a bar of 9% and 39% for predicting no change", "least_change_taken_as_resolved": "26%"}, "mean bond length": {"bar": "missed, with an error in a change of 2.7% among films, against a bar of 2% and 22% for predicting no change", "least_change_taken_as_resolved": "4%"}, "mean coordination number": {"bar": "missed, with an error in a change of 13% (15% among films), against a bar of 10% and 69% for predicting no change", "least_change_taken_as_resolved": "17%"}}}, "atoms_in_the_cell": {"B": 12, "O": 66, "Si": 24}, "density_g_per_cm3": 2.199, "youngs_modulus_gpa": 54.754, "mean_coordination": 3.667, "mean_bond_length_angstrom": 1.55, "formation_energy_ev_per_atom": -2.835, "static_dielectric_constant": 3.814, "refractive_index": 1.478, "tauc_gap_ev": 8.144, "bulk_modulus_gpa": 29.323, "shear_modulus_gpa": 23.029, "electronic_dielectric_constant": 2.161, "hse06_gap_between_levels_at_gamma_ev": 6.74, "failures": [], "structure_from_the_learned_potential": {"cubic_cell_side_angstrom": 11.183, "positions_angstrom": {"B": [[6.548, 7.659, 4.645], [8.054, 4.223, 9.302], [11.171, 2.63, 2.572], [4.244, 8.722, 7.559], [2.852, 9.511, 2.447], [2.349, 11.154, 4.028], [7.315, 2.88, 11.172], [3.015, 6.841, 2.757], [9.594, 7.505, 6.666], [0.669, 1.975, 9.711], [5.059, 3.198, 9.94], [5.34, 6.394, 0.218]], "O": [[1.343, 2.531, 2.516], [10.832, 10.696, 0.286], [3.793, 2.807, 10.172], [5.903, 6.218, 7.52], [0.843, 3.117, 8.957], [2.618, 9.857, 3.82], [3.548, 9.276, 8.583], [7.446, 6.83, 4.04], [9.675, 8.552, 5.792], [0.74, 4.503, 6.571], [9.619, 3.699, 5.777], [5.735, 0.704, 1.964], [8.294, 3.359, 10.338], [2.865, 3.159, 7.237], [11.094, 8.289, 1.325], [1.543, 1.676, 10.748], [10.015, 6.27, 6.3], [9.791, 7.355, 10.447], [7.218, 4.66, 5.587], [5.861, 4.774, 3.308], [9.778, 6.164, 1.7], [6.832, 2.054, 3.823], [8.363, 3.941, 8.015], [5.296, 4.099, 8.935], [0.652, 1.853, 6.712], [7.483, 2.166, 6.335], [6.039, 2.663, 10.723], [4.184, 9.669, 2.0], [10.629, 10.773, 6.736], [3.071, 0.646, 8.955], [6.065, 7.339, 0.852], [2.008, 10.655, 6.967], [3.412, 5.662, 3.023], [10.374, 1.735, 3.219], [10.686, 10.335, 2.819], [1.228, 0.362, 4.725], [5.364, 7.092, 5.042], [2.582, 7.94, 2.431], [4.849, 5.282, 0.88], [3.922, 0.389, 0.191], [5.099, 6.493, 10.054], [7.915, 10.208, 6.847], [7.47, 8.418, 9.902], [7.573, 2.569, 1.286], [6.163, 9.934, 0.365], [9.116, 11.036, 4.718], [10.9, 5.232, 4.07], [4.029, 5.105, 5.989], [6.804, 8.969, 4.856], [10.61, 3.72, 1.964], [9.058, 7.641, 7.917], [7.424, 5.417, 9.591], [2.712, 3.32, 4.625], [3.914, 3.222, 2.312], [8.321, 0.363, 2.354], [8.47, 4.578, 3.262], [3.174, 0.945, 3.487], [10.875, 1.067, 9.379], [5.92, 0.183, 5.535], [3.758, 7.552, 7.042], [1.868, 10.057, 1.565], [5.402, 9.305, 7.106], [8.379, 8.429, 1.166], [4.988, 2.62, 5.69], [9.686, 9.791, 9.314], [1.142, 10.023, 9.396]], "Si": [[9.33, 10.133, 6.034], [6.289, 1.737, 5.321], [9.742, 7.548, 0.883], [9.012, 8.309, 9.373], [2.43, 10.422, 8.505], [7.009, 8.57, 0.277], [9.654, 0.285, 3.263], [3.686, 3.536, 5.905], [4.593, 4.674, 2.354], [8.161, 3.624, 6.448], [10.654, 4.945, 5.662], [0.817, 0.321, 6.278], [9.952, 4.961, 2.746], [2.767, 2.487, 3.241], [6.48, 9.968, 6.111], [0.29, 9.848, 1.501], [4.963, 10.751, 1.127], [5.925, 5.594, 8.993], [4.757, 6.46, 6.392], [10.915, 10.685, 9.866], [1.249, 3.181, 7.383], [7.235, 5.204, 4.052], [7.102, 1.423, 2.348], [3.11, 1.369, 10.401]]}}, "structure_relaxed_by_dft": {"cubic_cell_side_angstrom": 11.198, "positions_angstrom": {"B": [[6.556, 7.662, 4.645], [8.069, 4.232, 9.315], [11.182, 2.632, 2.567], [4.257, 8.74, 7.565], [2.86, 9.522, 2.45], [2.347, 11.17, 4.033], [7.333, 2.901, 0.008], [3.034, 6.845, 2.782], [9.604, 7.509, 6.679], [0.669, 1.979, 9.726], [5.064, 3.223, 9.966], [5.347, 6.41, 0.211]], "O": [[1.341, 2.539, 2.522], [10.856, 10.701, 0.281], [3.798, 2.815, 10.184], [5.919, 6.232, 7.527], [0.84, 3.118, 8.964], [2.607, 9.871, 3.82], [3.557, 9.301, 8.586], [7.449, 6.826, 4.038], [9.686, 8.562, 5.81], [0.737, 4.506, 6.577], [9.63, 3.7, 5.784], [5.75, 0.71, 1.974], [8.304, 3.363, 10.352], [2.862, 3.145, 7.238], [11.1, 8.294, 1.326], [1.543, 1.684, 10.767], [10.022, 6.272, 6.307], [9.789, 7.361, 10.464], [7.229, 4.663, 5.595], [5.874, 4.759, 3.306], [9.767, 6.171, 1.705], [6.856, 2.058, 3.834], [8.373, 3.953, 8.025], [5.305, 4.11, 8.943], [0.641, 1.855, 6.724], [7.485, 2.17, 6.352], [6.036, 2.736, 10.79], [4.194, 9.692, 2.009], [10.653, 10.78, 6.749], [3.073, 0.648, 8.985], [6.071, 7.362, 0.842], [2.025, 10.696, 6.976], [3.439, 5.67, 3.048], [10.385, 1.734, 3.214], [10.708, 10.349, 2.813], [1.227, 0.369, 4.733], [5.372, 7.091, 5.05], [2.612, 7.945, 2.448], [4.858, 5.304, 0.888], [3.928, 0.407, 0.208], [5.108, 6.502, 10.062], [7.929, 10.222, 6.847], [7.475, 8.436, 9.913], [7.604, 2.565, 1.298], [6.166, 9.959, 0.365], [9.15, 11.05, 4.725], [10.91, 5.229, 4.073], [4.035, 5.106, 6.009], [6.811, 8.974, 4.862], [10.619, 3.726, 1.961], [9.064, 7.643, 7.931], [7.435, 5.428, 9.606], [2.717, 3.325, 4.627], [3.91, 3.23, 2.308], [8.331, 0.347, 2.364], [8.482, 4.57, 3.267], [3.172, 0.949, 3.488], [10.893, 1.063, 9.394], [5.937, 0.182, 5.531], [3.77, 7.565, 7.051], [1.873, 10.048, 1.557], [5.416, 9.322, 7.112], [8.387, 8.45, 1.162], [4.993, 2.622, 5.682], [9.704, 9.794, 9.323], [1.144, 10.038, 9.393]], "Si": [[9.349, 10.147, 6.043], [6.299, 1.74, 5.326], [9.743, 7.554, 0.888], [9.016, 8.316, 9.384], [2.439, 10.445, 8.514], [7.013, 8.595, 0.276], [9.674, 0.28, 3.263], [3.689, 3.536, 5.911], [4.603, 4.678, 2.353], [8.172, 3.626, 6.461], [10.663, 4.949, 5.669], [0.818, 0.324, 6.286], [9.958, 4.964, 2.747], [2.767, 2.494, 3.24], [6.491, 9.982, 6.113], [0.292, 9.851, 1.498], [4.972, 10.778, 1.136], [5.937, 5.606, 9.001], [4.766, 6.465, 6.403], [10.931, 10.694, 9.874], [1.244, 3.184, 7.39], [7.244, 5.197, 4.055], [7.123, 1.422, 2.358], [3.112, 1.38, 10.427]]}}, "run_times": ["melt and quench on the learned potential PET-MAD-S 1.6, 6 runs (97 to 102 atoms): 2,838 to 7,536 s each on 4 vCPUs (AMD EPYC, Intel Xeon).", "r²SCAN+rVV10 relaxation in VASP, 6 runs (97 to 102 atoms): 224 to 1,117 s each on 16 vCPUs (AMD EPYC, Intel Xeon).", "r²SCAN response to a field in VASP, 4 runs (97 to 102 atoms): 716 to 1,279 s each on 16 vCPUs (AMD EPYC, Intel Xeon).", "r²SCAN+rVV10 force constants in VASP, 4 runs (97 to 102 atoms): 377 to 779 s each on 16 vCPUs (AMD EPYC, Intel Xeon).", "r²SCAN+rVV10 elastic constants in VASP, 6 runs (97 to 102 atoms): 709 to 1,104 s each on 16 vCPUs (AMD EPYC, Intel Xeon).", "HSE06 levels in VASP, 4 runs (97 to 102 atoms): 144 to 156 s each on 16 vCPUs (AMD EPYC, Intel Xeon).", "r²SCAN optical spectrum in VASP, 4 runs (97 to 102 atoms): 311 to 654 s each on 16 vCPUs (AMD EPYC, Intel Xeon).", "r²SCAN response to a field in VASP (again, by damped steps, as the Born charges had missed their sum rule) (102 atoms): 1,024 s on 16 vCPUs (Intel Xeon)."]}